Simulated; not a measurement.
{"formula": "SrAu2S2", "space_group": "I4_1/amd", "property": "point defect", "of": {"defect": "interstitial Au"}, "method": {"name": "r²SCAN+rVV10 supercell at one k-point, searched from several starting structures in PBEsol, corrected for its size, and set against HSE06's band edges", "program": "VASP 6.6.1, with our DFT code for the band edges and the permittivity, and pydefect 0.10.1 for the correction"}, "notes": ["Charges from +3 to −3 were calculated, in a supercell of 50 atoms whose images lie 11.6 Å apart. There, at one mean-value k-point, away from Γ, VASP relaxed 21 defect structures with PBEsol, and then, with r²SCAN+rVV10, the best at each charge that the defect held. A relaxation stops, often at its first step in the second functional, once it is predicted to gain under 4 meV more in the first or 8 meV in the second, and that gain is counted. One that runs out of steps may have up to 50 meV left. The size correction (after Kumagai and Oba) uses a static permittivity of 10.6 to 13.2 by axis.", "The remaining notes are on the crystal's structure and ground state.", "The gap in r²SCAN+rVV10 is typically 20 to 30% too narrow, by our tests.", "With spin–orbit coupling a gap in r²SCAN+rVV10 is usually too narrow, so it needn't be nearer the real one than the gap without."], "structure": {"origin_choice": 2, "cell": {"a": 6.139, "c": 12.59}, "sites": [["Sr", "4a", 0, 0.75, 0.125], ["Au", "8d", 0, 0, 0.5], ["S", "8e", 0, 0.25, 0.1123]], "relaxed_in": "r²SCAN+rVV10", "starting_structure": "a calculated one, made by putting other elements into a structure from the Materials Project or the Crystallography Open Database and relaxing it with the learned potential PET-OMat"}, "values": {"host_band_gap_eV": 2.43, "stable_charges": [1, 0, -1, -2, -3], "transition_levels": [{"charges": "+1/0", "above_valence_band_eV": 1.67, "below_conduction_band_eV": 0.76}, {"charges": "0/-1", "above_valence_band_eV": 1.97, "below_conduction_band_eV": 0.46}, {"charges": "-1/-2", "above_valence_band_eV": 2.28, "below_conduction_band_eV": 0.15}, {"charges": "-2/-3", "above_valence_band_eV": 2.4, "below_conduction_band_eV": 0.03}], "formation_energy_with_fermi_level_at_valence_band_top_eV": {"+3": 0.95, "+2": 0.32, "+1": -0.01, "0": 1.66, "-1": 3.63, "-2": 5.9, "-3": 8.3}, "formation_energy_with_fermi_level_in_mid_gap_eV": 1.21, "growth_for_these_energies": {"favours_the_defect": "most", "chemical_potentials_from_elements_at_0_K_eV": {"Au": 0.0}, "in_equilibrium_with": ["the phases into which the crystal would decompose, in its place", "elemental Au"]}, "unpaired_electrons": {"+1": 0, "0": 1, "-1": 0, "-2": 1, "-3": 0}, "capture_of_a_carrier": {"charge_before": 0, "captures": "hole", "zero_phonon_line_eV": 1.66, "relaxation_energy_eV": 0.14, "mean_phonon_energy_meV": null, "huang_rhys_factor": null, "classical_barrier_to_nonradiative_capture_eV": null, "emission_peak_if_radiative_eV": 1.52, "emission_width_at_300_K_eV": 0.2}}, "ground_state": {"method": "r²SCAN+rVV10", "program": "our DFT code", "energy_above_hull_meV_per_atom": 6, "magnetic_order": "none"}, "notes_on_the_results": {"notes": ["Aligned by the mean electrostatic potential, HSE06's valence-band top lies 0.41 eV below r²SCAN+rVV10's, and its conduction-band bottom 0.23 eV above r²SCAN+rVV10's, whose gap is 1.79 eV with the supercell's settings. These values leave out spin–orbit coupling, which narrows the ground state's gap by 0.19 eV. Unless it is said below, a deep level stays put while those edges move, so its depth changes by that edge's shift.", "At a charge of +1, it has 2 S at 2.35 Å, and 2 Au atoms have moved 1.1 Å away from it. At a charge of 0, with one unpaired electron and 67% of the atoms' spin on four Au and two S, it has 1 S at 2.38 Å and 4 Au at 2.70 to 2.81 Å, and one Au atom has moved 1.4 Å away from it. At a charge of −1, it has 1 S at 2.39 Å and 4 Au at 2.70 to 2.83 Å, and 2 Au atoms have moved 1.2 to 1.4 Å off their sites. At a charge of −2, with one unpaired electron, it has 1 S at 2.38 Å and 3 Au at 2.62 to 2.89 Å, and one Au atom has moved 1.4 Å away from it. At a charge of −3, it has 1 S at 2.39 Å and 2 Au at 2.62 to 2.74 Å, and 3 Au atoms have moved 1.0 to 1.4 Å off their sites.", "These energies put the crystal 6 meV per atom above its competing phases of other formulas, which is within the functional's error, so it is taken as level with them, which narrows the chemical potentials' range or fixes them.", "At a charge of 0 the defect can capture a hole from the valence-band top, which frees 1.66 eV. The atoms then move, and give 0.14 eV to phonons, so the emission peaks at 1.52 eV. Of that relaxation, 0.13 eV is the correction for the cell's size, mostly for the ions' polarisation beyond it. The motion and its forces are only those within the cell. They relax too little within the cell for the phonons' energy to be told from noise, but by a classical estimate the band is 0.20 eV wide at half its height at 300 K. The two states' parabolas cross 4.1 eV up, which is the classical barrier to capture without light. Any error in HSE06's gap passes into these energies. The atoms' path between the two charges isn't known, so the phonons' energy, the Huang–Rhys factor and the barrier can't be trusted. This isn't the light of a transition within Au's own d or f shells, which wasn't calculated. With so little relaxation the barrier can't be told from noise either. In our tests in GaN, this method's emission peaks were 0.15 to 0.9 eV too low.", "At a charge of −3 at least one starting structure didn't settle, or rearranged the whole cell, and is left out. Where Au has a partly filled d or f shell, its levels are less sure, since r²SCAN misplaces such a shell. That near the conduction-band bottom, and at so high a charge, (−1/−2) and (−2/−3) may not lie in the gap at all, given the error of the correction for the cell's size. At charges of −1, −2 and −3, besides the usual starting structures, three of the structures began with this Au in the void that it takes at a charge of +1, and two in other voids that were used for the positive charges. No such starting structure gave a lower state that holds its charge.", "With the Fermi level less than 0.01 eV above the valence-band top its energy is below zero, so it would form until it had pushed the Fermi level back.", "At a charge of +3 and +2, where it isn't stable, the last carriers may be the band's own, which only so small a cell holds near the defect. The size correction reaches 1.7 eV, so the energy at a charge of +3 is less sure. The level (−1/−2) lies inside r²SCAN's own conduction band, and would leave the gap if it moved with that edge to HSE06's. The level (−2/−3) lies inside r²SCAN's own conduction band, and would leave the gap if it moved with that edge to HSE06's. The charge −2 is stable by only 0.06 eV, which is within this method's error, so it may not be stable at all. Each charge's spin was chosen at a k-point that splits degenerate levels, and in PBEsol unless another came close there, so a higher one may be the true one. Only its likeliest places were calculated, so a lower one may have been missed. Only the nearest neighbours are listed, so longer bonds may be left out. HSE06 often makes so wide a gap too narrow, by a few tenths of an eV or, in the widest, by over 2 eV, so levels may lie further from one edge or both than is given, and one just inside the true gap may be missed. The edges' error also passes into the formation energies of charged states, and of those with a shallow or localised carrier."], "on_the_method": {"known_error": "This sort of defect wasn't checked systematically, but donors' levels deeper than 0.1 eV were 0.4 eV from measured ones on average, and anion vacancies' 0.6 eV; formation energies were 0.5 eV off for Schottky and Frenkel pairs, nearly all in halides, and a like calculation of neutral oxygen vacancies was 0.8 eV off."}}, "run_times": {"this_property": ["Our DFT code, r²SCAN single point, 2 runs (10 atoms): 11 s (36 k-points) and 11 s (144 k-points) on 4 vCPUs (AMD EPYC).", "Our DFT code, r²SCAN single point with band energies, 2 runs (10 atoms, 36 k-points): 9 s (bands at 19 k-points) and 16 s (bands at 49 k-points) on 4 vCPUs (AMD EPYC).", "Our DFT code, HSE06 single point with band energies (10 atoms, 75 k-points, bands at 2 k-points): 58 s on 16 vCPUs (AMD EPYC).", "Our DFT code, r²SCAN single point with band energies (10 atoms, 75 k-points, bands at 4 k-points): 7 s on 4 vCPUs (AMD EPYC).", "Our DFT code, r²SCAN DFPT Γ-point phonons, permittivity and Born charges with their ground state (10 atoms, 75 k-points, further k-points of its own for the field's response): 44 s on 16 vCPUs (AMD EPYC).", "pydefect, finite-size charge corrections, 28 runs: 2 to 5 s each on 4 vCPUs, summing to 71 s.", "Its runs, timed or not, include those on the perfect crystal, and any on an element, but not those behind its hull of competing phases."]}}